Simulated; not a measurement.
{"formula": "MnVS4", "space_group": "P2/m", "property": "optical response and colour of a metal", "method": {"name": "r²SCAN+rVV10", "program": "dft", "known_error": "In our tests on 21 metals, its reflectance near 633 nm missed the measured one by 4 percentage points in the median, but by 19 to 28 in copper, TiN and AuAl₂, and in an earlier test by 38 in VN."}, "notes": ["The spectrum is that of independent particles, without local fields or spin–orbit coupling. The free electrons' damping isn't calculated, but taken as 0.1 eV. The transitions between bands are smeared by 0.1 eV, and their lifetimes, which would smooth peaks and dips, are left out.", "A reflectance is a flat surface's at normal incidence, and the colour is that of its mirror reflection in daylight. They and ε are means over polarisations. The film is free-standing and has that mean ε, and the sunlight is AM1.5G. The sphere is far smaller than the wavelength, and a value for a range is a mean over photon energy. The dip is the lowest clear local minimum from 390 to 750 nm, and its place is only rough.", "These are the figures of the magnetic order that is given, and can change much with that order. The plasma energy and colour can be far off if the moments are false. Local fields would change ε most for light polarised perpendicular to its layers.", "The lowest plasmon is taken as the first energy at which ε₁ rises through zero with an ε₂ under 2, or under 5 if that zero is sharp. The strongest peak of energy loss can lie far higher.", "The remaining notes are on the crystal's structure and ground state.", "Without a U, r²SCAN+rVV10 can turn an insulating sulfide or selenide with moments into a metal, as r²SCAN did GaV₄S₈ in our tests, though most such metals had no gap in HSE06 either.", "r²SCAN+rVV10 can give a metal moments that are too large, or that the real one lacks, and can choose the wrong order."], "caution": "The crystal's structure or ground state is in some doubt; see the notes after the results.", "structure": {"cell": {"a": 5.841, "b": 3.302, "c": 5.586, "beta": 89.76}, "sites": [["Mn", "1a", 0, 0, 0], ["V", "1e", 0.5, 0.5, 0], ["S", "2m", 0.3303, 0, 0.7558], ["S", "2n", 0.164, 0.5, 0.2398]], "relaxed_in": "r²SCAN+rVV10", "starting_structure": "a calculated one from the Alexandria database"}, "values": {"unscreened_plasma_energy_of_free_electrons_eV": 1.88, "least_unscreened_plasma_energy_over_polarisations_eV": 0.98, "polarisation_of_plasmon_and_onset": "in the direction in which the crystal conducts best", "lowest_plasmon_eV": 7.29, "interband_onset_eV": null, "reflectance_percent": {"450 nm": 37, "550 nm": 37, "633 nm": 37, "650 nm": 36}, "permittivity_at_633_nm": {"ε1": 8.3, "ε2": 9.9}, "dip_in_reflectance": {"wavelength_nm": 390, "reflectance_percent": 34}, "interband_ε2": {"0.5 eV": 35, "0.75 eV": 16, "1 eV": 9.8, "1.25 eV": 9.9, "1.5 eV": 10, "2 eV": 10, "3 eV": 8.6, "5 eV": 8.1}, "colour_CIELAB": {"L*": 68, "a*": -2, "b*": 0, "C*": 2}, "sunlight_absorbed_by_an_opaque_piece_percent": 61, "daylight_through_a_10_nm_film_percent": 37, "width_of_hyperbolic_range_eV": 0.0, "absorption_of_a_small_sphere_in_water_um2_per_um3": {"400 to 700 nm": 13, "700 to 1350 nm": 5.8}, "mean_interband_ε2_from_800_to_2500_nm": 14}, "ground_state": {"method": "r²SCAN+rVV10", "program": "dft", "energy_above_hull_meV_per_atom": 32, "magnetic_order": "ferromagnetic", "kind_of_order_is_decided_in_this_method": false}, "notes_on_the_results": {"notes": ["The free electrons' plasma energy is 1.88 eV (2.3 along a, 2.1 along b and 1.0 along c). The plasmon is given for light polarised in the direction in which the crystal conducts best. That polarisation's ε₁ first rises through zero at 0.94 eV, but with an ε₂ of 15 that is too damped to count as a plasmon. The lowest zero that is sharp, or has little loss, is the plasmon at 7.29 eV.", "Up to 8 eV, the mean ε₂ of the transitions between bands has a local peak of 11 at 3.8 eV. For light polarised in the direction in which the crystal conducts best, the ε₂ of the transitions between bands is already over 1 at 0.3 eV, the lowest energy that is looked at, so no onset is given. A clear window, in which it stays under 1 just above the plasmon, is looked for only where the plasmon lies under 5 eV.", "At 633 nm, depending on the polarisation, the reflectance runs from 33 to 41%, a contrast of 8 points.", "The absorption of a small sphere of it in water has no strong, clear peak between 0.5 and 5 eV, but rises to 60 μm² per μm³ by 5 eV. The sphere's plasmon needs ε₁ near −3.5 and a small ε₂.", "From 3.80 eV to 5.17 eV, ε₁ is negative for one polarisation and positive for another, and that is the widest of several such stretches. But to count as hyperbolic it has to be larger in size than ε₂ in both, and no such range is 0.05 eV wide. Within that stretch it comes nearest at 4.84 eV, where ε is −1.6 + 7.5i along b and 2.0 + 9.3i at 12° from c.", "The remaining notes are on the crystal's structure and ground state.", "The crystal's relaxation moved far from the starting structure.", "The magnetic order is undecided, since the lowest states are too close to rank with confidence."]}, "run_times": {"this_property": ["r²SCAN+rVV10 single point with independent-particle optics (6 atoms, 792 k-points, 396-point k-mesh for the optics, 72 bands, k·p interpolation between the k-points, spin-polarised): 51 s on 16 vCPUs (Intel Xeon)."]}}